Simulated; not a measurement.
{"formula": "BaCaAu4Sn2", "space_group": "R-3m", "property": "relaxed structure and formation energy", "method": {"name": "r²SCAN", "program": "our DFT code", "known_error": "On alloys and other crystals with few anions or none in our tests, it missed measured formation enthalpies by 0.05 eV per atom and volumes by 1.5% on average. Its competing phases and elements may have used any of our builds. Put on one zero, their energies agreed within 0.13 meV per atom in nine of ten, but about one magnetic run in fifty ended in another state."}, "notes": ["DFT took every step of the relaxation. No distortion of lower symmetry was looked for, except any that an order of spins or orbitals brings, so the crystal may be unstable against one.", "The values with spin–orbit coupling rest on a further run, with no atom moved. All the others leave it out. In our tests on six compounds, our DFT code and VASP differed by 0.01 eV per atom on average in the coupling's effect on the formation energy.", "The hull is built from a list of measured and predicted phases of these elements, in the same method. Most of those were relaxed by a learned potential and then loosely by DFT, which in a few left the potential's cell as it was.", "In our tests the cohesive energies of 22 transition metals missed by 0.4 eV per atom on average, and a compound carries its elements' errors in proportion.", "The states at the Fermi level are averaged over about 0.1 eV.", "A label such as Au1 counts that element's sites, in the structure's order.", "The formation energy is relative to bcc Ba, fcc Ca, fcc Au and grey Sn.", "Our list of phases has no other structure of this formula, so none was compared.", "r²SCAN puts grey tin, the reference for Sn, about 0.1 eV per atom too far below white tin, the metal (against the real difference in Mehl et al., arXiv:2010.07168). So a metal's formation energy can be about 0.1 eV too high for each Sn atom, as our fit to measured intermetallics also finds, with a wide scatter. That changes its energy above the hull only where elemental Sn is a competing phase."], "caution": "Some of these results are doubtful; see the notes after them.", "structure": {"cell": {"a": 4.893, "c": 28.476}, "sites": [["Ba", "3a", 0, 0, 0], ["Ca", "3b", 0, 0, 0.5], ["Au", "6c", 0, 0, 0.1328], ["Au", "6c", 0, 0, 0.3985], ["Sn", "6c", 0, 0, 0.2399]], "relaxed_in": "r²SCAN", "before_relaxation": {"source": "a calculated one from the Alexandria database", "space_group": "R-3m", "cell": {"a": 4.939, "c": 28.745}, "sites": [["Ba", "3a", 0, 0, 0], ["Ca", "3b", 0, 0, 0.5], ["Au", "6c", 0, 0, 0.1314], ["Au", "6c", 0, 0, 0.3978], ["Sn", "6c", 0, 0, 0.2394]]}}, "values": {"formation_energy_eV_per_atom": -0.577, "energy_above_hull_meV_per_atom": 110, "cohesive_energy_eV_per_atom": 3.62, "band_gap_eV": 0.0, "states_at_fermi_level_per_eV_per_atom": 0.43, "unenhanced_sommerfeld_coefficient_mJ_per_K2_per_mol_of_atoms": 1.01, "density_g_per_cm3": 10.15, "volume_Å3_per_atom": 24.6, "magnetic_order": "none", "formation_energy_with_spin_orbit_eV_per_atom": -0.562, "band_gap_with_spin_orbit_eV": 0.0, "states_at_fermi_level_with_spin_orbit_per_eV_per_atom": 0.44, "dimensions_of_bonding": 3, "is_polar": false, "nearest_neighbours_Å": {"Ca–Au": 2.89, "Au–Sn": 2.94, "Ba–Au": 3.38}, "neighbours": {"Ba": "8 Au (6 at 3.38 and 2 at 3.78 Å) and 6 Sn at 3.88 Å", "Ca": "8 Au (2 at 2.89 and 6 at 2.98 Å) [cube]", "Au1": "3 Ca at 2.98 Å, 4 Sn (3 at 3.04 and 1 at 3.05 Å), 6 Au at 3.42 Å and 1 Ba at 3.78 Å", "Au2": "1 Ca at 2.89 Å, 3 Sn at 2.94 Å, 3 Ba at 3.38 Å and 3 Au at 3.42 Å", "Sn": "7 Au (3 at 2.94, 3 at 3.04 and 1 at 3.05 Å), 3 Ca at 3.51 Å and 3 Ba at 3.88 Å"}, "lowest_mixture_of_other_formulas": [{"formula": "BaAu2Sn2", "space_group": "P4/nmm", "share_of_atoms": 0.625, "formation_energy_eV_per_atom": -0.641}, {"formula": "CaAu2", "space_group": "Imma", "share_of_atoms": 0.375, "formation_energy_eV_per_atom": -0.763, "structure_is_from": "the Materials Project"}], "energy_above_that_mixture_meV_per_atom": 110, "lower_form_from_a_second_start": {"space_group": "R-3m", "cell": {"a": 4.75, "c": 31.131}, "sites": [["Ba", "3a", 0, 0, 0], ["Ca", "3b", 0, 0, 0.5], ["Au", "6c", 0, 0, 0.1165], ["Au", "6c", 0, 0, 0.4005], ["Sn", "6c", 0, 0, 0.2419]]}}, "notes_on_the_results": {"notes": ["Started from a learned potential's guess instead, DFT relaxes the crystal into another form, with space group R-3m and 25.35 Å³ per atom, which is 7 meV per atom lower, and which the energy above the hull doesn't count.", "Neighbours in that form: Ba has 8 Au (6 at 3.45 and 2 at 3.63 Å) and 6 Sn at 3.95 Å. Ca has 8 Au (2 at 3.10 and 6 at 3.16 Å) and 6 Sn at 3.61 Å. Au1 has 3 Sn at 2.85 Å, 3 Au at 3.14 Å, 3 Ca at 3.16 Å and 1 Ba at 3.63 Å. Au2 has 3 Sn at 2.85 Å, 1 Ca at 3.10 Å, 3 Au at 3.14 Å and 3 Ba at 3.45 Å. Sn has 6 Au at 2.85 Å, 3 Ca at 3.61 Å and 3 Ba at 3.95 Å [1 more Au at 3.90 Å].", "The other values and the later notes are of the crystal, and not of that form.", "No lower state came from starting with parallel or opposed spins."]}, "run_times": {"relaxation_and_ground_state": ["The learned potential PET-MAD, first guess at the structure, which DFT may not use (8 atoms): 14 s on 4 vCPUs (Intel Xeon).", "Our DFT code, r²SCAN single point, 15 runs (8 atoms): from 6 s (49 k-points, spin-polarised) to 17 s (512 k-points) on 4 vCPUs (AMD EPYC), summing to 2.8 min.", "Our DFT code, r²SCAN single point, 8 runs (16 atoms, spin-polarised, light settings): from 10 s to 16 s (both of those: 100 k-points) on 16 vCPUs (AMD EPYC), summing to 1.7 min.", "Our DFT code, r²SCAN relaxation, 3 runs (8 atoms): from 9 s (242 k-points, 6 steps) to 14 s (512 k-points, 5 steps) on 16 vCPUs (AMD EPYC), summing to 34 s.", "Our DFT code, r²SCAN relaxation (8 atoms, 100 k-points, 4 steps): 11 s on 4 vCPUs (AMD EPYC).", "Our DFT code, r²SCAN single point with band energies (8 atoms, 256 k-points, bands at 150 k-points): 11 s on 16 vCPUs (AMD EPYC).", "Our DFT code, r²SCAN single point with density of states (8 atoms, 100 k-points, 800-point k-mesh for the density of states): 18 s on 4 vCPUs (AMD EPYC).", "Our DFT code, r²SCAN+SOC single point with density of states (8 atoms, 100 k-points, 800-point k-mesh for the density of states): 21 s on 16 vCPUs (AMD EPYC).", "Together these used 59 vCPU-minutes."]}}